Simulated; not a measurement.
{"material": "Hf0.5Zr0.5O2 with Sr on 3.12% of the cation sites and compensating vacancies on 1.56% of the O sites, as a (001) film at -1% biaxial strain", "series": ["Hf0.5Zr0.5O2 with 1 Sr on cation sites and 1 anion vacancy, in a cell of 32 formula units, as a (001) film: the strain changes", "Fluorite oxides with 1 Sr on cation sites and 1 anion vacancy, in a cell of 32 formula units, as a (001) film at -1% strain: the host changes", "Hf0.5Zr0.5O2 with 1 X on cation sites and 1 anion vacancy, in a cell of 32 formula units, as a (001) film at -1% strain: the element X changes"], "method": "Plane-wave PAW DFT in our DFT code, with static nuclei, in a neutral periodic cell of 32 formula units, Zr16Hf15SrO63. Structures were searched with the learned potential PET-MAD, which also proposed the steps, and relaxed on r²SCAN+rVV10's forces at the k-point (¼, ¼, ¼). Values in r²SCAN, PBEsol and LDA are each relaxed again in that functional, on its own lattice, and HSE06's are single points on the r²SCAN+rVV10 structures. Energies, gaps and charges are taken on four k-points that include Γ, after a search for lower electronic states, which also tries spin in the main method, and in the others if the gap is narrow. A gap is between the last filled and the first empty level there, a defect's included. The smooth cutoff is centred at 570 eV, or 510 eV in HSE06. The film is a bulk cell with no surfaces, whose plane is held at this strain from the same composition's stress-free polar phase (positive is tensile). It can stretch and shear out of that plane. The polar phase's long axis is a, its polar and spacer layers alternate along b, and its polar axis is c. Space groups are those of the pure oxides. Each phase was tested for a plateau by relaxing its atoms further, towards 0.001 eV/Å, and then its cell if they moved, and any fall of over 0.5 meV per formula unit was kept. The cations are in one fixed quasi-random arrangement. Coordinations are Hoppe's effective ones, with their weighted bond lengths. PET-MAD tried each compensating vacancy or guest anion on each site in turn, separately in each stress-free phase. The search for the tetragonal phase leans against forms in which Hf and Zr lose their eighth bond, and of two searches for a sevenfold phase, one that keeps it whole is preferred to one that half collapses. Each rival phase is clamped to the same plane, in the lowest of the orientations that fit it best. The polar phase has the film's named orientation, and is listed again in its own lowest one, which is the fair match for its rivals. Lattices are in the first one's axes. The orientations that are tried follow the pure phase's shape and symmetry, so with dopants or vacancies an untried one can lie lower. The other methods keep the main one's orientations, which needn't be their lowest, as the functionals differ in how far they favour a denser one. A phase that wasn't found may last in an orientation that fits less well. Two cells' levels are lined up by the mean electrostatic potential at their O atoms. There is no vibrational, surface or interface energy.", "known_errors": ["The checks against measurements give mean differences, for r²SCAN+rVV10 unless another method is named. Our marks were set beforehand. A value's is in brackets, and changes between compositions or stresses have to be within 50% of their size, with 80% going the right way.", "The polar phase's lattice constants, against measured ones of HfO2 with Ce, Y or Zr and of ZrO2: 0.6% off on 16 values (mark 1%). This met our marks.", "The HSE06 gap, against a film of Hf0.5Zr0.5O2: 6% too high on 1 value (mark 10%). This met our marks.", "The tetragonal phase's energy over the monoclinic's at 0 K, against the heats of that change in hot HfO2 and ZrO2: 28% too high on 2 values (mark 30%); the change is 98% off. This missed our marks.", "Whether the dopants with which one lab found a high remanent polarisation (Y, La, Sr, Ba, Nd, Sm and Er) favour polar over monoclinic HfO2, at 6.25%, more than those with a low one (Al, Ga, In, Mg, Co and Ni): 42 of 42 pairs go the right way. This met our marks. The order within either group wasn't tested.", "Which way HfO2's phases move with more Y, Sr, Ba, Mg or Ce, against experiment: 5 of 6 go the right way. This met our marks. The wrong one is Mg's.", "Other dopants weren't checked, nor the effects of vacancies or strain.", "VASP's r²SCAN+rVV10 differs by 6% on 23 energies (of 36 meV per formula unit on average).", "In undoped crystals, on 33 energies (of 47 meV per formula unit on average), the differences from the RPA are 6% for r²SCAN+rVV10, 33% for r²SCAN, 13% for PBEsol, 35% for LDA and 50% for HSE06.", "A doped cell's stress-free phases are searched twice, the second time harder. So a lower form may remain.", "Another quasi-random arrangement of the dopants changed 84 energies between phases by 24% on average, and 28 meV per formula unit at most."], "energy_over_the_polar_phase_meV_per_formula_unit": {"monoclinic (P2₁/c)": {"r²SCAN+rVV10": -17.1, "r²SCAN": -31.4, "PBEsol": -32.3, "LDA": -20.1, "HSE06": -38.9, "methods_agree_on_the_sign": "yes"}, "antipolar orthorhombic (Pbca)": {"r²SCAN+rVV10": -21.1, "r²SCAN": -18.6, "PBEsol": -17.8, "LDA": -18.8, "HSE06": -17.1, "methods_agree_on_the_sign": "yes"}, "tetragonal (P4₂/nmc)": {"r²SCAN+rVV10": 41.8, "r²SCAN": 39.9, "PBEsol": 38.8, "LDA": 27.4, "HSE06": 40.9, "methods_agree_on_the_sign": "yes"}, "best-oriented polar": {"r²SCAN+rVV10": 0.0, "r²SCAN": 0.0, "PBEsol": 0.0, "LDA": 0.0, "HSE06": 0.0, "methods_agree_on_the_sign": "too close to tell"}}, "lowest_of_these": {"r²SCAN+rVV10": "antipolar", "r²SCAN": "monoclinic", "PBEsol": "monoclinic", "LDA": "monoclinic or antipolar (within 2 meV)", "HSE06": "monoclinic"}, "changes": {"from": "Hf0.5Zr0.5O2 with Sr on 3.12% of the cation sites and compensating vacancies on 1.56% of the O sites, as a (001) film at 0% biaxial strain", "the monoclinic (P2₁/c) phase's energy over that of the polar phase in the film's named orientation, in meV per formula unit": {"r²SCAN+rVV10": 3.3, "r²SCAN": 2.7, "PBEsol": 4.0, "LDA": 4.8, "HSE06": 3.3, "methods_agree_on_the_sign": "yes"}, "the antipolar orthorhombic (Pbca) phase's energy over that of the polar phase in the film's named orientation, in meV per formula unit": {"r²SCAN+rVV10": -6.1, "r²SCAN": -6.2, "PBEsol": -5.7, "LDA": -5.4, "HSE06": -6.1, "methods_agree_on_the_sign": "yes"}, "the tetragonal (P4₂/nmc) phase's energy over that of the polar phase in the film's named orientation, in meV per formula unit": {"r²SCAN+rVV10": 1.6, "r²SCAN": 0.4, "PBEsol": 2.6, "LDA": -5.8, "HSE06": 5.3, "methods_agree_on_the_sign": "no", "note": "In the other case the tetragonal cell has lost many of its eighth bonds."}, "the best-oriented polar phase's energy over that of the polar phase in the film's named orientation, in meV per formula unit": {"r²SCAN+rVV10": 0.0, "r²SCAN": 0.0, "PBEsol": 0.0, "LDA": 0.0, "HSE06": 0.0, "methods_agree_on_the_sign": "too close to tell"}, "the polar phase's gap, in eV": {"r²SCAN+rVV10": 0.06, "r²SCAN": 0.05, "PBEsol": 0.04, "LDA": 0.05, "HSE06": 0.06, "methods_agree_on_the_sign": "yes"}, "the polar phase's last filled and first empty levels, in eV": {"HSE06": [0.01, 0.07]}}, "phases": {"polar orthorhombic (Pca2₁)": {"search": "PET-MAD relaxed 17 starts, of which 17 kept this phase, and r²SCAN+rVV10 refined 1.", "r²SCAN+rVV10": {"a_b_c_A": [5.209, 4.996, 5.12], "angles_deg": [89.9, 90.2, 90.0], "volume_per_cation_site_A3": 33.31, "by_element": {"Sr": {"coordination": 6.3, "bond_A": 2.432, "bader_charge_e": 1.59}, "Hf": {"coordination": 6.7, "bond_A": 2.121, "bader_charge_e": 2.72}, "Zr": {"coordination": 6.6, "bond_A": 2.136, "bader_charge_e": 2.68}, "O": {"coordination": 3.4, "bond_A": 2.129, "bader_charge_e": -1.35}}, "mean_anion_shifts_from_fluorite_A": {"tetragonal_along_a": 0.341, "polar_along_c": 0.289, "antipolar_along_c": 0.286}, "mean_stress_in_the_plane_GPa": -4.6, "rms_shift_from_the_pure_phase_A": 0.11}, "r²SCAN": {"a_b_c_A": [5.225, 5.007, 5.135], "angles_deg": [89.9, 90.2, 90.0]}, "PBEsol": {"a_b_c_A": [5.2, 4.99, 5.115], "angles_deg": [89.9, 90.2, 90.0]}, "LDA": {"a_b_c_A": [5.155, 4.953, 5.074], "angles_deg": [89.9, 90.2, 90.0]}, "gap_eV": {"r²SCAN+rVV10": 4.11, "r²SCAN": 4.14, "PBEsol": 3.63, "LDA": 3.61, "HSE06": 5.22}, "lowest_sites_found": [{"what": "anion vacancy", "bonded_sites": ["Hf", "Sr", "Zr"], "nearest_dopant_A": 2.0}]}, "monoclinic (P2₁/c)": {"search": "PET-MAD relaxed 20 starts, of which 20 kept this phase, and r²SCAN+rVV10 refined 2.", "r²SCAN+rVV10": {"a_b_c_A": [5.209, 4.996, 5.317], "angles_deg": [98.1, 90.0, 90.0], "volume_per_cation_site_A3": 34.24, "by_element": {"Sr": {"coordination": 5.6, "bond_A": 2.391, "bader_charge_e": 1.59}, "Hf": {"coordination": 6.6, "bond_A": 2.114, "bader_charge_e": 2.71}, "Zr": {"coordination": 6.6, "bond_A": 2.129, "bader_charge_e": 2.67}, "O": {"coordination": 3.4, "bond_A": 2.124, "bader_charge_e": -1.35}}, "mean_stress_in_the_plane_GPa": -5.1}, "r²SCAN": {"a_b_c_A": [5.225, 5.007, 5.348], "angles_deg": [98.3, 90.0, 90.0]}, "PBEsol": {"a_b_c_A": [5.2, 4.99, 5.327], "angles_deg": [98.5, 90.0, 90.0]}, "LDA": {"a_b_c_A": [5.155, 4.953, 5.276], "angles_deg": [98.4, 90.0, 90.0]}, "gap_eV": {"r²SCAN+rVV10": 4.29, "r²SCAN": 4.34, "PBEsol": 3.79, "LDA": 3.74, "HSE06": 5.38}, "last_filled_and_first_empty_levels'_shifts_from_the_polar_phase_eV": {"HSE06": [-0.04, 0.11]}, "lowest_sites_found": [{"what": "anion vacancy", "bonded_sites": ["Hf", "Sr", "Zr"], "nearest_dopant_A": 2.0}]}, "antipolar orthorhombic (Pbca)": {"search": "PET-MAD relaxed 19 starts, of which 19 kept this phase, and r²SCAN+rVV10 refined 2.", "r²SCAN+rVV10": {"a_b_c_A": [5.209, 4.996, 5.117], "angles_deg": [89.8, 89.9, 90.0], "volume_per_cation_site_A3": 33.29, "by_element": {"Sr": {"coordination": 6.3, "bond_A": 2.446, "bader_charge_e": 1.59}, "Hf": {"coordination": 6.7, "bond_A": 2.122, "bader_charge_e": 2.72}, "Zr": {"coordination": 6.7, "bond_A": 2.141, "bader_charge_e": 2.69}, "O": {"coordination": 3.4, "bond_A": 2.132, "bader_charge_e": -1.36}}, "mean_stress_in_the_plane_GPa": -3.1}, "r²SCAN": {"a_b_c_A": [5.225, 5.007, 5.133], "angles_deg": [89.8, 90.0, 90.0]}, "PBEsol": {"a_b_c_A": [5.2, 4.99, 5.111], "angles_deg": [89.8, 89.9, 90.0]}, "LDA": {"a_b_c_A": [5.155, 4.953, 5.069], "angles_deg": [89.8, 89.9, 90.0]}, "gap_eV": {"r²SCAN+rVV10": 4.47, "r²SCAN": 4.47, "PBEsol": 3.92, "LDA": 3.89, "HSE06": 5.61}, "last_filled_and_first_empty_levels'_shifts_from_the_polar_phase_eV": {"HSE06": [-0.11, 0.28]}, "lowest_sites_found": [{"what": "anion vacancy", "bonded_sites": ["Hf", "Hf", "Sr"], "nearest_dopant_A": 2.0}]}, "tetragonal (P4₂/nmc)": {"search": "PET-MAD relaxed 18 starts, of which 18 kept this phase, and r²SCAN+rVV10 refined 1.", "r²SCAN+rVV10": {"a_b_c_A": [5.209, 4.996, 5.106], "angles_deg": [90.7, 90.4, 90.0], "volume_per_cation_site_A3": 33.22, "by_element": {"Sr": {"coordination": 6.9, "bond_A": 2.438, "bader_charge_e": 1.59}, "Hf": {"coordination": 6.4, "bond_A": 2.124, "bader_charge_e": 2.73}, "Zr": {"coordination": 6.7, "bond_A": 2.148, "bader_charge_e": 2.69}, "O": {"coordination": 3.3, "bond_A": 2.139, "bader_charge_e": -1.36}}, "mean_stress_in_the_plane_GPa": -3.5, "rms_shift_from_the_pure_phase_A": 0.17, "share_of_Hf_and_Zr_with_eight_bonds_of_those_that_vacancies_allow": 0.96}, "r²SCAN": {"a_b_c_A": [5.225, 5.007, 5.138], "angles_deg": [91.1, 90.0, 90.0]}, "PBEsol": {"a_b_c_A": [5.2, 4.99, 5.098], "angles_deg": [90.6, 90.4, 90.0]}, "LDA": {"a_b_c_A": [5.155, 4.953, 5.053], "angles_deg": [90.7, 90.4, 90.0]}, "gap_eV": {"r²SCAN+rVV10": 4.52, "r²SCAN": 4.52, "PBEsol": 4.02, "LDA": 3.99, "HSE06": 5.67}, "last_filled_and_first_empty_levels'_shifts_from_the_polar_phase_eV": {"HSE06": [-0.02, 0.43]}, "lowest_sites_found": [{"what": "anion vacancy", "bonded_sites": ["Hf", "Hf", "Sr", "Zr"], "nearest_dopant_A": 2.0}]}, "best-oriented polar": {"search": "PET-MAD relaxed 20 starts, of which 20 kept this phase, and r²SCAN+rVV10 refined 3.", "r²SCAN+rVV10": {"a_b_c_A": [5.209, 4.996, 5.12], "angles_deg": [89.9, 90.2, 90.0], "volume_per_cation_site_A3": 33.31, "by_element": {"Sr": {"coordination": 6.3, "bond_A": 2.432, "bader_charge_e": 1.59}, "Hf": {"coordination": 6.7, "bond_A": 2.121, "bader_charge_e": 2.72}, "Zr": {"coordination": 6.6, "bond_A": 2.136, "bader_charge_e": 2.68}, "O": {"coordination": 3.4, "bond_A": 2.129, "bader_charge_e": -1.35}}, "mean_stress_in_the_plane_GPa": -4.6}, "r²SCAN": {"a_b_c_A": [5.225, 5.007, 5.135], "angles_deg": [89.9, 90.2, 90.0]}, "PBEsol": {"a_b_c_A": [5.2, 4.99, 5.115], "angles_deg": [89.9, 90.2, 90.0]}, "LDA": {"a_b_c_A": [5.155, 4.953, 5.074], "angles_deg": [89.9, 90.2, 90.0]}, "gap_eV": {"r²SCAN+rVV10": 4.11, "r²SCAN": 4.14, "PBEsol": 3.63, "LDA": 3.61, "HSE06": 5.22}, "last_filled_and_first_empty_levels'_shifts_from_the_polar_phase_eV": {"HSE06": [0.0, 0.0]}}, "non-polar orthorhombic (Pbcn)": {"not_found": "It wasn't found without stress, so it wasn't tried as a film."}}, "r²SCAN+rVV10_structure_of_the_polar_phase": {"cell_A": [[10.418, 0.0, 0.0], [0.0, 9.991, 0.0], [-0.028, 0.011, 10.241]], "fractional_positions": {"Sr": "0.9993 0.9858 0.9992", "Hf": "0.0189 0.0113 0.4981; 0.9853 0.2416 0.7491; 0.0188 0.5059 0.4978; 0.9847 0.7395 0.2575; 0.2675 0.2412 0.4995; 0.2712 0.7433 0.5008; 0.4825 0.2424 0.2497; 0.4842 0.2414 0.7499; 0.5116 0.5057 0.0015; 0.5175 0.5090 0.5023; 0.4828 0.7417 0.2523; 0.7366 0.0142 0.7462; 0.7665 0.2439 0.9993; 0.7692 0.2414 0.4990; 0.7478 0.7370 0.0125", "Zr": "0.9868 0.2408 0.2467; 0.0149 0.5161 0.0014; 0.9902 0.7349 0.7313; 0.2337 0.0112 0.2517; 0.2344 0.0121 0.7497; 0.2611 0.2385 0.9982; 0.2352 0.5107 0.2491; 0.2358 0.5073 0.7515; 0.2701 0.7437 0.9995; 0.5176 0.0123 0.9998; 0.5181 0.0124 0.4988; 0.4864 0.7425 0.7499; 0.7368 0.0150 0.2463; 0.7341 0.5059 0.2543; 0.7361 0.5077 0.7546; 0.7645 0.7438 0.5026", "O": "0.1342 0.1483 0.1290; 0.1204 0.1491 0.3770; 0.1312 0.1478 0.6216; 0.1247 0.1585 0.8676; 0.0653 0.4170 0.1806; 0.1847 0.4110 0.4313; 0.0668 0.4135 0.6794; 0.1849 0.4186 0.9362; 0.1302 0.6549 0.1254; 0.1204 0.6465 0.3769; 0.1358 0.6454 0.6211; 0.1136 0.6519 0.8728; 0.0701 0.9101 0.2162; 0.1907 0.9170 0.4475; 0.0615 0.9158 0.6898; 0.1969 0.9058 0.9230; 0.3846 0.1056 0.1237; 0.3705 0.1075 0.3753; 0.3843 0.1075 0.6243; 0.3710 0.1044 0.8740; 0.3165 0.3404 0.1831; 0.4350 0.3411 0.4321; 0.3169 0.3399 0.6803; 0.4328 0.3401 0.9281; 0.3832 0.6044 0.1270; 0.3697 0.6062 0.3762; 0.3846 0.6049 0.6250; 0.3678 0.6061 0.8758; 0.3212 0.8417 0.1814; 0.4370 0.8414 0.4295; 0.3189 0.8393 0.6806; 0.4468 0.8379 0.9335; 0.6298 0.1500 0.1236; 0.6208 0.1487 0.3729; 0.6334 0.1499 0.6238; 0.6170 0.1457 0.8741; 0.5650 0.4102 0.1811; 0.6835 0.4111 0.4334; 0.5678 0.4130 0.6847; 0.6837 0.4160 0.9347; 0.6268 0.6431 0.1320; 0.6166 0.6473 0.3796; 0.6355 0.6450 0.6301; 0.6141 0.6437 0.8807; 0.5756 0.9056 0.1760; 0.6872 0.9131 0.4289; 0.5696 0.9129 0.6805; 0.7081 0.9141 0.9297; 0.8725 0.1183 0.1294; 0.8720 0.1039 0.3758; 0.8837 0.1056 0.6219; 0.8597 0.1228 0.8651; 0.8186 0.3475 0.1761; 0.9329 0.3414 0.4279; 0.8162 0.3425 0.6755; 0.9279 0.3569 0.9199; 0.8772 0.6089 0.1260; 0.8681 0.6063 0.3772; 0.8836 0.6000 0.6243; 0.8696 0.6465 0.8801; 0.8299 0.8489 0.1656; 0.9371 0.8355 0.4410; 0.8198 0.8418 0.6842"}}, "notes_on_the_results": {"doubts": ["Of the Hf and Zr that could have eight bonds in the tetragonal cell, fewer keep them in r²SCAN (55%) than in r²SCAN+rVV10 (96%). So that cell has distorted there, and part of the difference between the functionals is one of structure."]}, "run_times": ["one phase's search with PET-MAD, and its r²SCAN+rVV10 relaxations in our DFT code, 5 runs (95 atoms): 459 to 1,059 s each on 4 vCPUs (AMD EPYC).", "one phase's search with PET-MAD, and its r²SCAN+rVV10 relaxations in our DFT code, 5 runs (95 atoms): 551 to 1,806 s each on 8 vCPUs (AMD EPYC).", "tighter r²SCAN+rVV10 relaxations of the phases in our DFT code, 6 runs (95 atoms): 60 to 92 s each on 8 vCPUs (AMD EPYC 9755, Intel Xeon).", "one phase's r²SCAN+rVV10 relaxations in our DFT code as a clamped film, with starts and steps from PET-MAD, 5 runs (95 atoms): 209 to 506 s each on 8 vCPUs (AMD EPYC, AMD EPYC 9755, Intel Xeon).", "r²SCAN+rVV10 single points in our DFT code, with a search for lower electronic states and Bader charges (95 atoms): 2,097 s on 8 vCPUs (AMD EPYC 9755).", "the phases, bands and saddle relaxed again in r²SCAN, in our DFT code, with steps from PET-MAD (95 atoms): 2,284 s on 8 vCPUs (AMD EPYC 9755).", "tighter r²SCAN relaxations of the phases in our DFT code (95 atoms): 282 s on 8 vCPUs (AMD EPYC 9755).", "r²SCAN single points in our DFT code, with a search for lower electronic states (95 atoms): 798 s on 8 vCPUs (AMD EPYC 9755).", "the phases, bands and saddle relaxed again in PBEsol, in our DFT code, with steps from PET-MAD (95 atoms): 1,222 s on 8 vCPUs (AMD EPYC 9755).", "tighter PBEsol relaxations of the phases in our DFT code (95 atoms): 249 s on 8 vCPUs (AMD EPYC 9755).", "PBEsol single points in our DFT code, with a search for lower electronic states (95 atoms): 240 s on 8 vCPUs (AMD EPYC 9755).", "the phases, bands and saddle relaxed again in LDA, in our DFT code, with steps from PET-MAD (95 atoms): 1,989 s on 8 vCPUs (AMD EPYC 9755).", "tighter LDA relaxations of the phases in our DFT code (95 atoms): 154 s on 8 vCPUs (AMD EPYC 9755).", "LDA single points in our DFT code, with a search for lower electronic states (95 atoms): 181 s on 8 vCPUs (AMD EPYC 9755).", "HSE06 single points in our DFT code, with a search for lower electronic states (95 atoms): 72 s on one H100."]}